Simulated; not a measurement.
{"material": "amorphous SiO₂/largely crystalline HfO₂ with an oxide layer of 75% Sn and 25% Ga", "family": "dipole layers between amorphous silica and largely crystalline hafnia", "design": {"dopant": "Sn", "codopant": "Ga", "share": 25}, "added_cations_1e14_per_cm2": {"Ga": 1.81, "Sn": 5.44}, "method": "Learned potentials made this structure. NEP89 quenched the two films, and PET-MAD relaxed them, and then, with every mass set to 25 u, melted the middle of the stack at 5000 K, held it at 3200 K for 4.5 ps, cooled it to 1400 K in 9 ps and then to 100 K, and relaxed it. r²SCAN at 500 eV (PAW, Γ point, dipole correction) then relaxed it for up to 12 steps, towards 0.12 eV/Å. Atoms tagged 0 stayed where the potentials put them, and those tagged 2 moved as one body. The undoped stacks' and crystalline oxides' values were calculated beforehand in the DFT code, with the same PAW files. A threshold shift is the vacuum step of a blank, which is the same stack with a layer of HfO₂, less this stack's.", "check_against_measurements": "This method missed its check: for six elements, differences between mean shifts were 0.32 V off, where 0.25 was allowed and predicting no change gives 0.44. That supports a large change's direction, and not its size. The other quantities are unchecked. No measured shift was compared for Ga. No measured shift was compared for Sn.", "limits": "There is no silicon channel, gate metal or fixed charge, and the layer was put at the interface by hand. The potentials have no explicit long-range electrostatics. PET-MAD's energies favour large dipoles more than r²SCAN's do, so it probably exaggerates differences between layers. The slab's free faces can set its gap. The melt's height is fixed by an assumed volume for each oxide, which the added thickness mostly repeats.", "note": "This is one small glass. Its step scatters from glass to glass by 0.6 to 1.2 V, depending on the layer, so only the mean of many is a prediction. A state's shares are as the DFT code divides it among the atoms, and another division would give other shares.", "zero_of_the_shifts": "The blank only adds HfO₂ to HfO₂, which should shift nothing, yet its vacuum step lies 0.26 ± 0.05 V from that of the stack with no layer, for an unknown cause. So the zero of these shifts is unsure by about that much, and those from the blank were mostly more negative than the measured ones.", "threshold_shift_of_all_cells_V": {"mean": 0.114, "standard_error": 0.069, "cells": 120, "mean_from_the_stack_with_no_layer": 0.375}, "r2SCAN": {"vacuum_step_hafnia_less_silica_eV": -1.371, "slab_gap_eV": 2.681, "highest_filled_state_shares": {"O": 0.95, "Si": 0.0, "Hf": 0.04, "Sn": 0.0, "Ga": 0.0}, "lowest_empty_state_shares": {"O": 0.57, "Si": 0.03, "Hf": 0.03, "Sn": 0.36, "Ga": 0.0}, "threshold_shift_V": -0.319, "largest_force_left_eV_per_angstrom": 0.1, "dopants": {"Ga": {"effective_coordination_number": 4.45, "oxygen_bond_angstrom": 1.902, "share_of_its_oxygens_on_Si": 0.0, "share_of_its_oxygens_on_Hf": 1.0}, "Sn": {"effective_coordination_number": 4.68, "oxygen_bond_angstrom": 2.015, "share_of_its_oxygens_on_Si": 0.43, "share_of_its_oxygens_on_Hf": 0.57}}, "Si_O_Si_bridges": 42, "oxygens_on_one_Si": 12, "O_O_bonds": 0}, "structure_from_the_learned_potentials": {"cell_angstrom": [10.5, 10.5, 29.0], "elements": "O O O O O O O O O Si O O Si Si O Si Si Si O O O O O O O Si O O O O O Si O O O O O O O O O O Si Si Si O Si O O O Si O O O Si Si O O Si Si Si O Si O Si Si O O Si O Si Si O Hf O O O O O O O Hf Hf O O O Hf Hf O Hf O O O Hf Hf O Hf O O O Hf O O O O O O Hf O O O O Hf O O Hf O Hf Hf O O O O Hf O Hf O O O O O Hf O Hf Hf O Hf Hf O Hf O Hf O O O O Sn Sn O Ga O O O Sn Sn O O O O Ga O O Sn Sn O O O", "tags": "10010001001010111010110111011000110111100011001000000010111011111011000022212112122111212112221111111212121121222111112212211211122222122122212211111111111111111111111", "positions_angstrom": [[2.431, 2.53, 10.191], [7.977, 2.748, 6.85], [0.426, 9.484, 7.433], [5.837, 9.457, 16.19], [2.584, 2.646, 5.723], [4.185, 0.449, 6.184], [9.515, 9.741, 5.246], [1.769, 5.755, 10.045], [2.039, 4.202, 7.749], [7.746, 1.691, 8.046], [0.056, 10.062, 12.419], [6.371, 1.012, 7.589], [2.303, 1.083, 9.472], [0.568, 9.525, 5.806], [5.398, 3.787, 13.619], [5.347, 5.136, 9.636], [1.692, 5.576, 11.695], [9.56, 9.828, 8.22], [6.334, 0.148, 10.226], [1.297, 8.131, 5.309], [8.591, 6.192, 10.08], [3.654, 0.245, 9.768], [8.597, 4.931, 5.609], [9.771, 7.631, 12.004], [7.529, 2.314, 9.501], [2.553, 2.699, 11.807], [0.085, 3.268, 6.221], [0.255, 5.129, 12.364], [5.872, 6.526, 10.2], [8.351, 9.051, 7.465], [9.152, 0.88, 8.05], [5.559, 10.349, 6.842], [4.02, 2.128, 12.229], [2.159, 6.87, 12.608], [2.138, 6.81, 7.484], [0.934, 0.484, 10.104], [9.588, 9.369, 9.777], [6.647, 2.2, 11.942], [2.609, 4.298, 12.104], [9.245, 4.48, 8.193], [2.243, 1.184, 7.875], [7.773, 6.522, 7.56], [8.431, 6.871, 11.53], [5.702, 7.567, 11.389], [9.147, 3.828, 6.684], [1.614, 5.299, 5.426], [5.323, 3.106, 12.135], [8.038, 7.598, 5.223], [1.598, 0.23, 5.473], [6.657, 4.666, 8.82], [1.607, 3.85, 6.231], [4.051, 5.562, 8.743], [10.165, 6.702, 6.589], [6.602, 9.758, 5.702], [7.314, 1.332, 10.765], [1.216, 6.734, 6.149], [1.378, 1.931, 12.572], [8.212, 5.636, 12.625], [5.01, 9.874, 9.651], [2.69, 1.112, 6.306], [9.578, 5.357, 13.456], [5.104, 6.813, 12.657], [10.113, 10.45, 10.9], [4.776, 8.726, 10.769], [5.111, 10.089, 14.859], [8.066, 5.465, 8.74], [5.11, 4.097, 10.865], [8.809, 0.884, 11.184], [8.619, 6.443, 6.187], [5.19, 9.317, 8.074], [2.451, 5.576, 8.497], [8.099, 9.102, 5.853], [5.636, 3.934, 21.96], [4.167, 7.435, 23.347], [2.871, 2.188, 23.722], [1.381, 5.559, 16.255], [5.313, 9.185, 23.772], [7.091, 5.665, 20.158], [9.428, 0.815, 14.744], [8.166, 3.936, 21.77], [7.034, 9.167, 20.015], [6.753, 5.685, 22.25], [1.502, 2.188, 22.247], [1.745, 2.151, 20.148], [5.09, 0.68, 18.34], [6.485, 0.063, 14.114], [1.504, 9.187, 22.245], [7.822, 0.16, 15.619], [0.064, 2.185, 23.774], [3.352, 0.566, 19.621], [4.583, 7.641, 17.916], [2.872, 9.19, 23.719], [2.87, 5.691, 23.721], [4.166, 0.435, 23.35], [0.616, 5.915, 18.146], [4.24, 2.578, 19.657], [2.842, 4.008, 19.654], [2.216, 0.707, 18.068], [4.016, 5.452, 18.854], [7.019, 2.1, 20.138], [8.468, 7.032, 16.377], [2.917, 7.437, 21.762], [7.126, 3.612, 18.116], [5.311, 5.684, 23.772], [1.853, 9.252, 20.117], [8.121, 5.688, 23.726], [9.5, 2.22, 19.621], [8.319, 3.953, 19.757], [0.386, 3.937, 21.96], [9.581, 5.553, 19.572], [0.388, 7.437, 21.959], [0.065, 9.186, 23.772], [9.417, 7.436, 23.352], [10.193, 0.081, 18.291], [7.034, 2.24, 15.68], [5.835, 9.268, 18.272], [4.732, 3.755, 16.817], [5.083, 5.83, 17.047], [4.165, 3.934, 23.35], [8.167, 0.436, 21.768], [9.792, 6.609, 14.523], [8.123, 2.188, 23.727], [8.168, 7.435, 21.768], [0.624, 1.875, 18.383], [1.769, 5.789, 20.072], [6.754, 2.187, 22.252], [4.331, 9.237, 19.757], [9.366, 5.262, 16.964], [8.617, 8.743, 15.216], [2.916, 0.437, 21.764], [5.638, 0.437, 21.96], [9.419, 0.435, 23.351], [0.388, 0.436, 21.956], [1.502, 5.688, 22.246], [3.236, 7.512, 19.518], [5.313, 2.185, 23.777], [6.754, 9.186, 22.25], [8.536, 0.273, 19.586], [5.64, 7.435, 21.959], [9.416, 3.936, 23.354], [8.122, 9.189, 23.725], [8.333, 7.32, 19.644], [2.914, 3.937, 21.766], [0.064, 5.687, 23.775], [1.372, 3.865, 18.213], [4.254, 0.952, 15.199], [5.096, 2.696, 15.222], [3.654, 7.235, 13.852], [6.97, 5.554, 16.047], [5.806, 2.345, 18.713], [4.073, 9.115, 14.114], [1.724, 7.643, 18.194], [9.529, 8.968, 20.044], [10.109, 8.514, 13.75], [0.656, 3.832, 15.797], [9.754, 7.571, 17.889], [1.112, 9.408, 14.675], [7.622, 0.065, 17.766], [9.819, 2.72, 16.871], [0.501, 9.007, 18.835], [7.249, 7.979, 11.688], [7.191, 7.511, 17.893], [0.808, 0.825, 14.11], [8.108, 3.795, 16.318], [1.637, 2.227, 15.315], [4.075, 6.267, 15.466], [9.492, 4.067, 14.495]]}, "structure_after_r2SCAN": {"cell_angstrom": [10.5, 10.5, 29.0], "elements": "O O O O O O O O O Si O O Si Si O Si Si Si O O O O O O O Si O O O O O Si O O O O O O O O O O Si Si Si O Si O O O Si O O O Si Si O O Si Si Si O Si O Si Si O O Si O Si Si O Hf O O O O O O O Hf Hf O O O Hf Hf O Hf O O O Hf Hf O Hf O O O Hf O O O O O O Hf O O O O Hf O O Hf O Hf Hf O O O O Hf O Hf O O O O O Hf O Hf Hf O Hf Hf O Hf O Hf O O O O Sn Sn O Ga O O O Sn Sn O O O O Ga O O Sn Sn O O O", "tags": "10010001001010111010110111011000110111100011001000000010111011111011000022212112122111212112221111111212121121222111112212211211122222122122212211111111111111111111111", "positions_angstrom": [[2.44, 2.586, 10.196], [7.977, 2.748, 6.85], [0.426, 9.484, 7.433], [6.075, 9.386, 15.82], [2.584, 2.646, 5.723], [4.185, 0.449, 6.184], [9.515, 9.741, 5.246], [1.814, 5.808, 10.018], [2.039, 4.202, 7.749], [7.746, 1.691, 8.046], [0.301, 9.982, 12.306], [6.371, 1.012, 7.589], [2.344, 1.136, 9.466], [0.568, 9.525, 5.806], [5.47, 3.788, 13.575], [5.359, 5.178, 9.609], [1.706, 5.581, 11.629], [9.56, 9.828, 8.22], [6.395, 0.124, 10.213], [1.297, 8.131, 5.309], [8.56, 6.226, 10.05], [3.719, 0.337, 9.762], [8.597, 4.931, 5.609], [9.739, 7.634, 11.836], [7.585, 2.293, 9.516], [2.624, 2.753, 11.802], [0.085, 3.268, 6.221], [0.225, 5.041, 12.012], [5.88, 6.606, 10.08], [8.351, 9.051, 7.465], [9.152, 0.88, 8.05], [5.559, 10.349, 6.842], [4.089, 2.166, 12.164], [2.009, 6.862, 12.673], [2.138, 6.81, 7.484], [0.964, 0.552, 10.073], [9.635, 9.372, 9.766], [6.708, 2.218, 11.909], [2.653, 4.356, 12.13], [9.245, 4.48, 8.193], [2.243, 1.184, 7.875], [7.773, 6.522, 7.56], [8.365, 6.882, 11.498], [5.616, 7.542, 11.341], [9.147, 3.828, 6.684], [1.614, 5.299, 5.426], [5.395, 3.14, 12.082], [8.038, 7.598, 5.223], [1.598, 0.23, 5.473], [6.657, 4.666, 8.82], [1.607, 3.85, 6.231], [4.051, 5.562, 8.743], [10.165, 6.702, 6.589], [6.602, 9.758, 5.702], [7.378, 1.297, 10.776], [1.216, 6.734, 6.149], [1.498, 2.015, 12.677], [8.213, 5.588, 12.532], [5.036, 9.901, 9.646], [2.69, 1.112, 6.306], [9.641, 5.22, 13.182], [4.856, 6.649, 12.425], [10.186, 10.445, 10.869], [4.752, 8.765, 10.757], [5.274, 9.982, 14.519], [8.066, 5.465, 8.74], [5.148, 4.154, 10.85], [8.863, 0.827, 11.237], [8.619, 6.443, 6.187], [5.19, 9.317, 8.074], [2.451, 5.576, 8.497], [8.099, 9.102, 5.853], [6.017, 3.856, 21.469], [4.548, 7.357, 22.857], [3.252, 2.11, 23.232], [1.711, 5.522, 15.709], [5.694, 9.107, 23.282], [7.482, 5.59, 19.686], [9.632, 0.759, 14.5], [8.547, 3.858, 21.279], [7.394, 9.051, 19.55], [7.134, 5.607, 21.76], [1.883, 2.11, 21.757], [2.122, 2.086, 19.615], [5.47, 0.657, 17.918], [6.615, -0.074, 13.71], [1.884, 9.109, 21.754], [7.996, 0.007, 15.211], [0.445, 2.107, 23.283], [3.74, 0.537, 19.18], [4.867, 7.618, 17.522], [3.253, 9.112, 23.229], [3.251, 5.613, 23.23], [4.547, 0.357, 22.859], [0.95, 5.865, 17.693], [4.62, 2.509, 19.324], [3.223, 3.937, 19.164], [2.635, 0.559, 17.604], [4.474, 5.432, 18.591], [7.417, 2.009, 19.628], [8.749, 6.891, 15.955], [3.297, 7.359, 21.272], [7.47, 3.652, 17.724], [5.692, 5.606, 23.282], [2.194, 9.158, 19.642], [8.502, 5.61, 23.236], [9.924, 2.13, 19.131], [8.779, 3.848, 19.278], [0.767, 3.859, 21.47], [9.97, 5.498, 19.126], [0.768, 7.359, 21.469], [0.446, 9.108, 23.282], [9.798, 7.358, 22.862], [10.569, 0.02, 17.78], [7.219, 2.084, 15.385], [6.144, 9.225, 17.882], [5.068, 3.579, 16.747], [5.582, 5.814, 16.878], [4.546, 3.856, 22.86], [8.548, 0.358, 21.278], [10.035, 6.434, 14.228], [8.504, 2.11, 23.237], [8.549, 7.357, 21.278], [1.057, 1.767, 17.792], [2.13, 5.711, 19.568], [7.135, 2.109, 21.762], [4.678, 9.201, 19.362], [9.732, 5.143, 16.529], [8.854, 8.614, 14.821], [3.297, 0.359, 21.273], [6.019, 0.359, 21.47], [9.8, 0.357, 22.861], [0.769, 0.358, 21.466], [1.882, 5.61, 21.756], [3.547, 7.486, 19.089], [5.694, 2.107, 23.287], [7.135, 9.108, 21.759], [8.92, 0.234, 19.105], [6.021, 7.357, 21.469], [9.797, 3.858, 22.864], [8.503, 9.111, 23.235], [8.654, 7.248, 19.185], [3.295, 3.859, 21.275], [0.444, 5.609, 23.284], [1.724, 3.836, 17.693], [4.405, 0.842, 14.865], [5.266, 2.563, 15.088], [3.641, 7.078, 13.873], [7.308, 5.392, 15.593], [6.125, 2.38, 18.262], [4.191, 8.957, 13.917], [2.026, 7.586, 17.706], [9.885, 8.919, 19.56], [10.468, 8.334, 13.505], [0.842, 3.805, 15.475], [10.008, 7.486, 17.431], [1.359, 9.256, 14.571], [7.965, -0.12, 17.325], [10.006, 2.662, 16.53], [0.841, 8.953, 18.354], [7.143, 7.912, 11.776], [7.373, 7.261, 17.442], [1.034, 0.684, 14.061], [8.359, 3.656, 15.896], [1.749, 2.022, 15.452], [4.445, 6.103, 15.332], [9.648, 3.884, 14.14]]}, "run_times": ["melt and quench of 2 cells with the learned potential PET-MAD, 64 runs (167 atoms): 2,105 to 6,058 s each on 4 vCPUs (AMD EPYC, Intel Xeon).", "r²SCAN relaxation, 128 runs (167 atoms): 113 to 1,350 s each on 16 vCPUs (AMD EPYC, Intel Xeon).", "HSE06 single point, 4 runs (167 atoms): 551 to 1,048 s each on 16 vCPUs (Intel Xeon)."]}